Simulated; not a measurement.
{"formula": "Cu2CdSiSe2S2", "space_group": "C2", "property": "surface energy and band edges", "of": {"face": "(1 0 1)", "termination": "Cu2CdSiSe2S2, with Cu2CdSiSe2S2 at 1.94 Å beneath it as cut"}, "method": {"name": "r²SCAN on a slab, with HSE06 for the band edges that are marked so", "program": "dft", "known_error": "In our tests on ten faces, ionisation energies were on average 0.4 eV off in HSE06 and 0.8 in r²SCAN, and up to 1.1 and 1.7 too low (MgO), and seven faces' affinities 0.3 and 0.4 eV off on average, and up to 0.9 and 1.2; the surface energy is untested."}, "notes": ["The cut breaks 2.3 Cd–S (2.56 Å), 2.3 Cu–S (2.28 Å), 2.3 Cu–Se (2.44 Å) and 2.3 Si–Se (2.29 Å) bonds per nm², for the two new faces together.", "The slab is bare and stoichiometric. A learned potential (PET-OMat) chose its cut and starting positions, from which r²SCAN relaxed it, with its middle held. A reconstruction may have been missed.", "The remaining notes are on the crystal's structure and ground state.", "r²SCAN puts Cu's and Ag's filled d levels too high, so such a compound's gap is typically 0.6 to 1.1 eV too narrow, and can close."], "structure": {"cell": {"a": 11.878, "b": 5.59, "c": 5.598, "beta": 117.18}, "sites": [["Cu", "4c", 0.2504, 0, 0.2791], ["Cd", "2a", 0, 0.4972, 0], ["Si", "2b", 0, 0.018, 0.5], ["Se", "4c", 0.1342, 0.7866, 0.8546], ["S", "4c", 0.1269, 0.2277, 0.4059]], "relaxed_in": "r²SCAN", "starting_structure": "a calculated one from the Open Quantum Materials Database", "slab": {"atoms": 72, "thickness_A": 17.4, "surface_cell": {"a": 5.59, "b": 15.27, "gamma": 90.0}}}, "values": {"surface_energy_J_per_m2": 0.48, "ionisation_energy_eV": 5.38, "electron_affinity_eV": 4.31, "ionisation_energy_hse06_eV": 6.0, "electron_affinity_hse06_eV": 4.14, "gap_at_face_eV": 1.07, "tensile_surface_stress_averaged_over_directions_N_per_m": 0.4, "outer_atoms_move_out_from_slab_middle_A": {"S": {"least": -0.03, "greatest": 0.31}, "Cu": -0.56, "Se": {"least": 0.04, "greatest": 0.37}, "Cd": -0.49, "Si": -0.65}}, "ground_state": {"method": "r²SCAN", "program": "dft", "energy_above_hull_meV_per_atom": 12, "magnetic_order": "none"}, "run_times": {"this_property": ["The learned potential PET-OMat, first guess at the structure, which DFT may not use (8 atoms): 7 s on 4 vCPUs (AMD EPYC).", "The learned potential PET-OMat, screening and relaxations of candidate slabs, 3 runs (at most 128 atoms): from 89 s (1 face) to 4.0 min (15 faces) on 16 vCPUs (AMD EPYC), summing to 7.5 min.", "r²SCAN relaxation in a fixed cell (24 atoms, 9 k-points, cell with vacuum, 5 steps): 52 s on 4 vCPUs (Intel Xeon 6975P-C).", "r²SCAN relaxation in a fixed cell (32 atoms, 9 k-points, cell with vacuum, 4 steps): 20 s on 16 vCPUs (Intel Xeon).", "r²SCAN single point, 2 runs: 23 s (8 atoms, 80 k-points) and 27 s (24 atoms, 16 k-points, cell with vacuum) on 4 vCPUs.", "r²SCAN single point (32 atoms, 16 k-points, cell with vacuum): 28 s on 16 vCPUs (Intel Xeon).", "r²SCAN single point with band energies (32 atoms, 16 k-points, bands at 28 k-points, cell with vacuum): 48 s on 16 vCPUs (AMD EPYC).", "r²SCAN single point with band energies (8 atoms, 48 k-points, bands at 1 k-point): 6 s on 4 vCPUs (Intel Xeon 6975P-C).", "HSE06 single point with band energies (8 atoms, 5×5×5 k-mesh, bands at 2 k-points): 43 s on 16 vCPUs (Intel Xeon).", "r²SCAN single point with band energies (8 atoms, 5×5×5 k-mesh, bands at 1 k-point): 15 s on 4 vCPUs (AMD EPYC).", "r²SCAN single point with band energies, 2 runs (8 k-points, cell with vacuum): 92 s (48 atoms, bands at 22 k-points) and 2.2 min (72 atoms, bands at 18 k-points) on 16 vCPUs (AMD EPYC).", "r²SCAN single point, 5 runs: from 9 s (8 atoms, 64 k-points) to 39 s (48 atoms, 3 k-points, cell with vacuum) on 4 vCPUs (AMD EPYC), summing to 1.9 min.", "r²SCAN single point, 9 runs: from 14 s (32 atoms, 6 k-points, cell with vacuum) to 4.7 min (96 atoms, 30 k-points, cell with vacuum) on 16 vCPUs (AMD EPYC), summing to 9.7 min.", "HSE06 single point, 3 runs (cell with vacuum): from 43 s (24 atoms, 9 k-points) to 1.8 min (48 atoms, 3 k-points) on 16 vCPUs (AMD EPYC), summing to 3.9 min.", "r²SCAN relaxation in a fixed cell, 4 runs (6 k-points, cell with vacuum): from 30 s (32 atoms, 7 steps) to 78 s (72 atoms, 6 steps) on 16 vCPUs (AMD EPYC), summing to 3.2 min.", "Together these used 8.4 vCPU-hours.", "These runs were for 4 cuts of its faces together."]}}